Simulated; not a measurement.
{"formula": "CuCrF5", "space_group": "C2/c", "property": "orbital make-up of the electronic states", "method": {"name": "r²SCAN+U (U = 3 eV on Cu and 1 eV on Cr), with Löwdin's projections of the states", "program": "our DFT code", "known_error": "In our tests on eleven compounds of Cr to Ni, VASP's U, which acts on other orbitals than our DFT code's, gave the d states 1 to 9 points more of the valence edge, in one made the lowest empty state another band's, and moved the d states' centre up by up to 0.4 eV and the anion's p down by up to 0.6 in the five where those were compared, while another choice of orbitals often changes a share by 10 to 60% of itself."}, "notes": ["Our DFT code projects the states on free atoms' orbitals, made orthogonal by Löwdin's method, and our own script averages over energy, so counts and shares are approximate.", "A shell's centre is the mean energy of the middle 80% of its filled states, over all its element's atoms, and its marks are the means around their 10% and 90% points. Its count includes its share of the bonds, so a formally empty shell has one too.", "What a shell has below the lowest energy that is counted, as in the 2s bands of N, O and F, is left out, so its count can be short.", "Energies are from the valence-band top, and states are counted down to −12 eV. A shell may have gaps between its marks, so its centre is a mean and needn't be a level. Weight in a distant band can pull a mark far out, and the centre too.", "The U lowers the filled states of the shell that it acts on and raises the empty ones, so these figures depend on its size.", "The shares of the highest filled and the lowest empty state are means over any states that are degenerate with them. Those within 0.3 eV can differ, since a flatter band nearby can outweigh that state.", "The rest of the states lies in shells that aren't named, such as most elements' outer s, or in no orbital, as between the atoms. Most metals' empty p shells aren't projected on, so their neighbours' counts and shares take in part of that weight.", "The remaining notes are on the crystal's structure and ground state.", "In our tests on five chlorides and bromides, the gap in r²SCAN with a U was up to 1.5 eV too narrow. We have tested no fluoride, whose gap may be several eV too narrow.", "r²SCAN+U can choose the wrong magnetic order, or give one to a crystal that really has none."], "caution": "The crystal's structure or ground state is in some doubt; see the notes after the results.", "structure": {"cell": {"a": 8.3, "b": 6.186, "c": 7.341, "beta": 116.15}, "sites": [["Cu", "4e", 0, 0.4726, 0.25], ["Cr", "4a", 0, 0, 0], ["F", "4e", 0, 0.0947, 0.25], ["F", "8f", 0.025, 0.2988, 0.9655], ["F", "8f", 0.2523, 0.044, 0.6373]], "relaxed_in": "r²SCAN+U (U = 3 eV on Cu and 1 eV on Cr)", "starting_structure": "a calculated one from the Open Quantum Materials Database"}, "values": {"filled_shells": {"Cu 3d": {"electrons_per_atom": 9.1, "centre_eV": -3.61, "lower_mark_eV": -5.8, "upper_mark_eV": -1.8}, "Cr 3d": {"electrons_per_atom": 3.8, "centre_eV": -2.15, "lower_mark_eV": -5.7, "upper_mark_eV": -0.1}, "F 2p": {"electrons_per_atom": 5.7, "centre_eV": -3.75, "lower_mark_eV": -5.8, "upper_mark_eV": -1.9}}, "shares_within_0.3_eV_of_the_valence_band_top_percent": {"Cr 3d": 62, "F 2p": 31, "Cu 3d": 2, "the rest": 4}, "shares_within_0.3_eV_of_the_conduction_band_bottom_percent": {"Cu 3d": 78, "F 2p": 11, "Cr 3d": 5, "the rest": 6}, "shares_of_the_highest_filled_state_percent": {"Cr 3d": 61, "F 2p": 33, "Cu 3d": 2, "the rest": 4}, "shares_of_the_lowest_empty_state_percent": {"Cu 3d": 79, "F 2p": 7, "Cr 3d": 6, "the rest": 8}}, "ground_state": {"method": "r²SCAN+U", "program": "our DFT code", "energy_above_hull_meV_per_atom": 52, "magnetic_order": "antiferromagnetic"}, "notes_on_the_results": {"notes": ["The remaining notes are on the crystal's structure and ground state.", "The electrons with a U may settle in several states, and this is the lowest that a search found in this cell."]}, "run_times": {"this_property": ["Our DFT code, r²SCAN+U single point with density of states (28 atoms, 4×4×4 k-mesh, 648-point k-mesh for the density of states, spin-polarised): 75 s on 16 vCPUs (AMD EPYC)."]}}